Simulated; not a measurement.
{"formula": "SrLu2O4", "space_group": "Pnma", "property": "point defect", "of": {"defect": "F on O's site", "site": ["O", "4c", 0.4816, 0.25, 0.2832]}, "method": {"name": "r²SCAN supercell at one k-point, searched from several starting structures in PBEsol, corrected for its size, and set against HSE06's band edges", "program": "VASP 6.6.1, with our DFT code for the band edges and the permittivity, and pydefect 0.10.1 for the correction"}, "notes": ["The remaining notes are on the crystal's structure and ground state.", "The gap in r²SCAN is typically 20 to 30% too narrow, by our tests."], "caution": "Some of these results are doubtful; see the notes after them.", "values": {"host_band_gap_eV": 5.3, "stable_charges": [1, 0], "transition_levels": [{"charges": "+1/0", "above_valence_band_eV": 5.27, "below_conduction_band_eV": 0.03, "kind": "shallow donor"}], "formation_energy_with_fermi_level_at_valence_band_top_eV": {"+1": -3.47, "0": 1.8}, "formation_energy_with_fermi_level_in_mid_gap_eV": -0.82, "growth_for_these_energies": {"favours_the_defect": "most", "chemical_potentials_from_elements_at_0_K_eV": {"F": -6.36, "O": -6.13}, "in_equilibrium_with": ["elemental Sr", "solid Lu₂O₃ from the Materials Project", "solid SrF₂ from the Materials Project"]}}, "structure": {"cell": {"a": 9.965, "b": 3.331, "c": 11.73}, "sites": [["Sr", "4c", 0.2462, 0.25, 0.1508], ["Lu", "4c", 0.0739, 0.25, 0.3883], ["Lu", "4c", 0.0786, 0.25, 0.8912], ["O", "4c", 0.0757, 0.25, 0.5762], ["O", "4c", 0.2902, 0.25, 0.8306], ["O", "4c", 0.3776, 0.25, 0.521], ["O", "4c", 0.4816, 0.25, 0.2832]], "relaxed_in": "r²SCAN", "starting_structure": "a calculated one from the Open Quantum Materials Database"}, "ground_state": {"method": "r²SCAN", "program": "our DFT code", "energy_above_hull_meV_per_atom": 0, "magnetic_order": "none"}, "notes_on_the_results": {"notes": ["Charges from +1 to −1 were calculated, in a supercell of 84 atoms whose images lie 10.0 Å apart. There, at one mean-value k-point, away from Γ, VASP relaxed twelve defect structures with PBEsol, and then, with r²SCAN, the best at each charge that the defect held. A relaxation stops, often at its first step in the second functional, once it is predicted to gain under 4 meV more in the first or 8 meV in the second, and that gain is counted. One that runs out of steps may have up to 50 meV left. The size correction (after Kumagai and Oba) uses a static permittivity of 15.9 to 17.7 by axis. Of three sites it is on the one that is lowest at a charge of +1, by 0.06 and 0.32 eV in PBEsol. Its other charges were started only there, and on another site its levels may differ. Of the four sites that O has, only three were calculated.", "Aligned by the mean electrostatic potential, HSE06's valence-band top lies 0.94 eV below r²SCAN's, and its conduction-band bottom 0.30 eV above r²SCAN's, whose gap is 4.06 eV with the supercell's settings. Unless it is said below, a deep level stays put while those edges move, so its depth changes by that edge's shift.", "The level (+1/0) is shallow: no deeper state of its electron was found by a search that began in PBEsol, and a hydrogen-like model with a calculated band mass of 0.69 free-electron masses binds it by roughly 0.032 eV.", "At a charge of +1, it has 3 Lu at 2.31 to 2.36 Å and 2 Sr at 2.80 to 2.88 Å, where O had 3 Lu at 2.18 to 2.21 Å and 2 Sr at 2.75 to 2.81 Å.", "At a charge of −1 the extra electrons spread widely from each of the search's usual starting structures that settled in PBEsol, whose conduction band lies too low. So four distorted starting structures were relaxed again at a k-point where that band lies 0.85 eV higher. None gave a settled structure with those electrons localised in the gap. A DX centre isn't ruled out.", "F₂ and O₂ are taken as no richer than at 1000 K and 1 bar, and all else is at 0 K. With the Fermi level less than 3.47 eV above the valence-band top its energy is below zero, so it would form until it had pushed the Fermi level back.", "Only the nearest neighbours are listed, so longer bonds may be left out. HSE06 often makes so wide a gap too narrow, by a few tenths of an eV or, in the widest, by over 2 eV, so levels may lie further from one edge or both than is given, and one just inside the true gap may be missed. The edges' error also passes into the formation energies of charged states, and of those with a shallow or localised carrier.", "The remaining notes are on the crystal's structure and ground state.", "Learned potentials relaxed some other structures of this formula and put them higher, and DFT didn't calculate them, so one may still be lower."], "on_the_method": {"known_error": "Twenty donors' levels were 0.15 eV from measured ones on average, but the seven deeper than 0.1 eV were 0.4 off and the worst 1.4; formation energies were 0.5 eV off for Schottky and Frenkel pairs, nearly all in halides, and a like calculation of neutral oxygen vacancies was 0.8 eV off."}}, "run_times": {"this_property": ["Our DFT code, r²SCAN single point (28 atoms, 24 k-points): 17 s on 4 vCPUs (AMD EPYC).", "Our DFT code, HSE06 single point (28 atoms, 12 k-points): 86 s on 16 vCPUs (AMD EPYC).", "Our DFT code, r²SCAN single point with band energies (28 atoms, 48 k-points, bands at 4 k-points): 30 s on 4 vCPUs (AMD EPYC).", "Our DFT code, r²SCAN DFPT Γ-point phonons, permittivity and Born charges with their ground state (28 atoms, 24 k-points, further k-points of its own for the field's response): 2.2 min on 16 vCPUs (AMD EPYC).", "pydefect, finite-size charge corrections, 13 runs: 2 to 4 s each on 4 vCPUs, summing to 32 s.", "Its runs, timed or not, include those on the perfect crystal, and any on an element, but not those behind its hull of competing phases."]}}